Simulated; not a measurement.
{"formula": "ThCo2Sn2", "space_group": "P4/nmm", "property": "surface energy and work function", "of": {"face": "(1 0 1)", "termination": "Th, with CoSn at 0.95 Å beneath it as cut"}, "method": {"name": "r²SCAN on a slab", "program": "dft", "known_error": "In our r²SCAN tests on four faces of Fe and Ni, work functions were 0.25 to 1.0 eV too low, and Fe's mean surface energy matched measurement; other magnets' are untested."}, "notes": ["The slab was started in the crystal's magnetic order, and no other was tried at the face.", "The surface stress is rough: in our test on one face of a metal, it went from 0.8 to 1.9 N/m with the mesh and the thickness.", "The moments are sizes, for each element's outermost atoms, however deep those lie. Each is within a sphere whose radius is about 0.4 of its atom's shortest bond, so a change in that bond at the face changes the value by that alone.", "The cut parts a slightly buckled plane of atoms, and a face that ends in the whole plane can have very different values.", "The slab is bare and stoichiometric. A learned potential (PET-OMat) chose its cut and starting positions, from which r²SCAN relaxed it, with its middle held. A reconstruction may have been missed, and no other thickness was tried.", "The values leave out spin–orbit coupling.", "The remaining notes are on the crystal's structure and ground state.", "r²SCAN puts the magnetic metals Cr, Fe and Co too low in energy beside many of their compounds, so one that has been made can seem unstable, most of all where that element is among its competing phases.", "r²SCAN can give a metal moments that are too large, or that the real one lacks, and can choose the wrong order."], "caution": "The crystal's structure or ground state is in some doubt; see the notes after the results.", "structure": {"origin_choice": 2, "cell": {"a": 4.42, "c": 10.199}, "sites": [["Th", "2c", 0.25, 0.25, 0.237], ["Co", "2a", 0.75, 0.25, 0], ["Co", "2c", 0.25, 0.25, 0.6311], ["Sn", "2b", 0.75, 0.25, 0.5], ["Sn", "2c", 0.25, 0.25, 0.8744]], "relaxed_in": "r²SCAN", "starting_structure": "a calculated one from the Materials Project", "slab": {"atoms": 60, "thickness_A": 12.2, "surface_cell": {"a": 8.84, "b": 11.91, "gamma": 111.4}}}, "values": {"surface_energy_J_per_m2": 1.39, "work_function_eV": 3.5, "tensile_surface_stress_averaged_over_directions_N_per_m": 1.3, "outer_atoms_move_out_from_slab_middle_A": {"Th": -0.39}, "moment_within_spheres_of_topmost_atoms_μB": {"Co": 1.42}, "their_moment_within_spheres_in_the_crystal_μB": {"Co": 1.35}}, "ground_state": {"method": "r²SCAN", "program": "dft", "energy_above_hull_meV_per_atom": 89, "magnetic_order": "antiferromagnetic"}, "notes_on_the_results": {"notes": ["The cut breaks 20.4 Th–Sn (3.32 to 3.50 Å), 12.2 Th–Co (3.31 to 3.50 Å), 8.2 Co–Sn (2.56 to 2.57 Å), 4.1 Sn–Sn (3.12 to 3.17 Å) and 2.0 Co–Co (3.12 Å) bonds per nm², for the two new faces together.", "The remaining notes are on the crystal's structure and ground state.", "Learned potentials relaxed some other structures of this formula and put them higher, and DFT didn't calculate them, so one may still be lower.", "In its magnetic order, a distortion strains the crystal by up to 0.6% and shifts atoms by up to 0.05 Å, which is averaged out in the structure that is given."]}, "run_times": {"this_property": ["The learned potential PET-OMat, first guess at the structure, which DFT may not use (20 atoms): 12 s on 4 vCPUs (Intel Xeon).", "The learned potential PET-OMat, screening and relaxations of candidate slabs, 3 runs (at most 96 atoms): from 55 s (1 face) to 7.4 min (8 faces) on 16 vCPUs, summing to 9.4 min.", "r²SCAN relaxation in a fixed cell (60 atoms, 20 k-points, spin-polarised, cell with vacuum, 8 steps): 19 s on one H100 GPU.", "r²SCAN relaxation in a fixed cell, 4 runs (spin-polarised, cell with vacuum): from 4.0 min (40 atoms, 36 k-points, 6 steps) to 8.9 min (60 atoms, 20 k-points, 9 steps) on 16 vCPUs, summing to 22 min.", "r²SCAN single point, 4 runs (spin-polarised): from 7 s (20 atoms, 567 k-points) to 29 s (60 atoms, 42 k-points, cell with vacuum) on one H100 GPU, summing to 57 s.", "r²SCAN single point, 4 runs (spin-polarised): from 3.9 min (40 atoms, 81 k-points, cell with vacuum) to 8.4 min (60 atoms, 35 k-points, cell with vacuum) on 16 vCPUs, summing to 27 min.", "Together these used 16 vCPU-hours and 76 s of an H100.", "These runs were for 5 cuts of its faces together."]}}